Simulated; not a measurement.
{"formula": "Ni2Ir", "space_group": "Cmcm", "property": "magnetic ground state among collinear orders", "method": {"name": "r²SCAN", "program": "dft", "known_error": "On metals of V to Ni other than oxides and halides in our tests, it told rightly whether a magnet has a net moment or is an antiferromagnet in 82 of 96, made strong magnets' net moments 14% too large on average, and gave moments to 13 of 22 that have no magnetic order. Its competing phases and elements may have used any of our builds. Put on one zero, their energies agreed within 0.13 meV per atom in nine of ten, but about one magnetic run in fifty ended in another state."}, "notes": ["The moments are spins alone, and a site's is that within a sphere whose radius is about 0.4 of its atom's shortest bond.", "A label such as Ni1 counts that element's sites, in the structure's order.", "The values with spin–orbit coupling rest on a further run, with no atom moved and the spins started along c. All the others leave it out.", "Moments that are too large can reverse the polarisation's sign, as they do in iron.", "In our tests r²SCAN made most magnetic metals' net moments too large, a few by over half. A weak moment can be several times too large, and even a large one may not be real."], "caution": "Some of these results are doubtful; see the notes after them.", "values": {"magnetic_order": "ferromagnetic", "kind_of_order_is_decided_in_this_method": true, "net_moment_μB_per_formula_unit": 1.97, "magnetisation_T": 0.63, "site_moments_μB": {"Ni1": 0.89, "Ni2": 0.78, "Ir": 0.42}, "spin_polarisation_at_fermi_level_percent": -46, "with_spin_orbit": {"sizes_of_spin_moments_μB": {"Ni": {"from": 0.75, "to": 0.87}, "Ir": 0.36}, "net_spin_moment_μB_per_formula_unit": 1.85}, "without_it_on_the_same_k_points": {"sizes_of_spin_moments_μB": {"Ni": {"from": 0.78, "to": 0.89}, "Ir": 0.4}, "net_spin_moment_μB_per_formula_unit": 1.95}, "list_of_orders": [{"order": "parallel spins", "energy_meV_per_magnetic_atom": 0}, {"order": "spins opposed in none of the Ni1–Ni2 pairs at 2.44 Å, none of the Ni1–Ni1 pairs at 2.51 Å, none at 2.62 Å and all of the Ni1–Ni2 pairs at 4.49 Å (0.1 μB on Ir)", "energy_meV_per_magnetic_atom": 19.8}, {"order": "spins opposed in none of the Ni1–Ni2 pairs at 2.44 Å, half of the Ni1–Ni1 pairs at 2.51 Å, none at 2.62 Å and all of the Ni1–Ni2 pairs at 4.49 Å (0.7 μB on Ni and 0.1 μB on Ir)", "energy_meV_per_magnetic_atom": 31}, {"order": "spins opposed in all of the Ni1–Ni2 pairs at 2.44 Å, all of the Ni1–Ni1 pairs at 2.51 Å, none at 2.62 Å and none of the Ni1–Ni2 pairs at 4.49 Å (0.6 μB on Ni and 0.3 μB on Ir)", "energy_meV_per_magnetic_atom": 42}]}, "structure": {"cell": {"a": 2.62, "b": 13.086, "c": 4.235}, "sites": [["Ni", "4c", 0, 0.0517, 0.25], ["Ni", "4c", 0, 0.3945, 0.25], ["Ir", "4c", 0, 0.7198, 0.25]], "relaxed_in": "r²SCAN", "starting_structure": "a calculated one from the Alexandria database"}, "ground_state": {"method": "r²SCAN", "program": "dft", "energy_above_hull_meV_per_atom": 92}, "notes_on_the_results": {"notes": ["By their coarse meshes of k-points, the list's energies can be several meV off.", "The polarisation is averaged over about 0.1 eV, and is negative since it favours the minority spin.", "Another structure of this formula, one from Alexandria in space group Cmcm too but with its atoms arranged differently, lies 45 meV per atom below the crystal.", "This is the lowest state found from 34 collinear starts. The list's distances and energies, per Ni, are from rougher runs with fewer k-points, on the structure relaxed from parallel spins. With the two compared states relaxed and with the full k-points, the best other state lies 17.9 meV per Ni higher. The list leaves out further states, from +34 up."]}}